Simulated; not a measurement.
{"fragment": "Mo(PF3)", "formula": "MoPF3", "face": "tetragonal MoSi₂(110)", "about": "Part of a network of reactions for the thermal atomic layer deposition of MoSi2 on itself. The slab was cut from the crystal at rev-vdW-DF2's lattice (a = 3.215, c = 7.867 Å), and is 6.8 Å thick, with its lowest 50% of atoms held and Mo and Si outermost. In rev-vdW-DF2 its surface energy is 8% above that of the lowest face that was tried, (112), at chemical potentials midway between those of the film's equilibria with its two neighbouring solids. In rev-vdW-DF2's tests of this slab with Cl, CO and an adatom, a finer k-mesh than the energies' moved an energy of adsorption by up to 0.005 eV (0.2%), a wider cell (where the site was the same) by 0.007 eV (0.3%), and more held layers by 0.04 eV (2.1%), where the percentages are of those energies' mean size. The film is taken to be this form of the crystal, though it may grow in another, or be amorphous.", "method": "Plane-wave PAW DFT. rev-vdW-DF2 made the structures and vibrations, from starts that learned potentials proposed, and r²SCAN+rVV10, optB88-vdW and RPBE are single points on those structures. optB88-vdW is close kin to rev-vdW-DF2, so their agreement shows little, and RPBE has no dispersion, so it binds large fragments too weakly. A star marks what is adsorbed. Each fragment is alone in its cell on a clean face, where a film that grows is crowded and rough. Energies are electronic, with no zero-point energy unless they say so. The slab is Mo28Si56, with its lowest 42 atoms held, in a cell of 1.25 nm² by 25 Å, with a dipole correction. Its k-mesh is 2×2 shifted for structures and 3×3 for energies, which are extrapolated from a Gaussian smearing of 0.2 eV. Each energy had a search for lower electronic states. rev-vdW-DF2's also tested for a magnet, and the other methods have spin only where it found one. Free molecules and solids were relaxed in rev-vdW-DF2 too, in cells and meshes of their own, and each method has one cutoff for them and the slab. Atoms count as bonded within 1.22 times the sum of their covalent radii plus 0.1 Å, and hollows of different stacking aren't told apart. Wavenumbers are with the slab held still, so by the reduced mass the stretch of a bond to one of its atoms is too low, by up to about half where that atom is much the lighter.", "search": "The learned potential PET-MAD relaxed 112 starts, which were made by docking it at random sites. It then tried 96 changes to the lowest. Another learned potential relaxed 144 more starts. DFT relaxed 6 of the proposed structures. Its state came from none of those searches' starts, but from a second search or a saddle's descent.", "known_errors": ["Against 9 binding energies of H, O and small molecules on Ru, Rh and Ir, derived from measurements, the mean absolute error was 0.33 eV (29% of the mean size) in rev-vdW-DF2, 0.49 (43%) in r²SCAN+rVV10, 0.33 (29%) in optB88-vdW and 0.29 (25%) in RPBE. In rev-vdW-DF2, all of them were too strong. RPBE's error is mostly that of NH₃ and two alkanes, which it binds too weakly or not at all. In rev-vdW-DF2, 7 differences between them of over 0.2 eV (0.61 on average) were 25% off, and 100% had the right sign. So rev-vdW-DF2 missed our pass mark (0.2 eV and 25%, with differences under 50% off and 85% right in sign). Trends between faces are barely tested. No measured case had a halogen, a precursor or a large ligand, or was on Mo or a compound.", "In all 26 whole reactions that were checked against tabulated enthalpies (of metal halides, carbonyls and RuO₄), all four methods put the way from the gaseous precursor to the film too far uphill, by a mean 1.6 to 1.9 eV a molecule (47% to 57% of the mean size). Their spread doesn't show this error, and how it's shared among the steps is unknown.", "A random 75 early fragments were searched again, about three times as hard and from another seed. In rev-vdW-DF2 that found a state over 0.1 eV lower (3% of a mean formation energy) in 6 of them, by at most 0.8 eV. The larger ones among them had had about 50 to 65 starts on PET-MAD, where later ones have 112."], "first_starts_that_became_something_else_on_PET-MAD": {"Mo(PF2)* + F*": 10, "Mo(PF2)F*": 10, "MoPF2* + F*": 4, "MoP* + 3 F*": 1, "others": 1}, "formation_energy_eV": {"reaction": "Mo(solid) + 3 HF(g) + PH3(g) → Mo(PF3)* + 3 H2(g)", "rev-vdW-DF2": -1.32, "r²SCAN+rVV10": -1.48, "optB88-vdW": -1.52, "RPBE": -0.35, "range": "1.17 eV, 100% of their mean size (0.20 eV without RPBE)", "signs": "agree"}, "in_rev-vdW-DF2": {"bonded": "Mo to 2 Mo and 2 Si; P to 1 Mo", "bonds_to_the_slab_Å": {"Mo1–Si(s)": [2.33, 2.35], "Mo1–Mo(s)": [2.43, 3.28], "P3–Mo(s)": [2.31]}, "own_bonds_Å": {"F2–P3": 1.59, "Mo1–F4": 2.5, "P3–F4": 1.68, "P3–F5": 1.59}, "bader_charge_e": -0.29, "bader_charges_e": {"Mo1": 0.09, "F2": -0.8, "P3": 2.03, "F4": -0.81, "F5": -0.8}, "work_function_eV": {"clean": 4.45, "with_it": 4.46}, "d_band_centre_of_the_bonded_atoms_when_clean_eV": -0.11, "largest_move_of_a_slab_atom_Å": 0.28, "wavenumbers_cm-1": "36 53 58 114 154 195 198 220 234 334 350 478 541 779 785", "poses_and_their_eV_above_it_on_the_structures_mesh": [["Mo to 2 Mo and 2 Si; P to 1 Mo", 0.0], ["Mo to 2 Mo and 2 Si", 0.36], ["Mo to 2 Mo and 2 Si", 0.38]], "structure_Å": "Mo1 0.00 0.00 1.69; F2 -2.43 -3.65 3.21; P3 -2.78 -2.42 2.25; F4 -1.60 -1.44 2.95; F5 -3.94 -1.82 3.16; Si(s) -1.34 -0.69 -0.08; Si(s) 0.59 1.64 0.12; Mo(s) 1.31 -1.07 -0.05; Mo(s) -2.04 1.86 -0.07; Mo(s) -2.93 -2.61 -0.05"}, "notes_on_the_results": {"doubts": ["It has a ligand that touches its Mo only by another atom than the usual P, which is 3.73 Å away."]}, "run_times": ["a search for a fragment's poses with the learned potential PET-MAD (89 atoms): 512 s on 16 vCPUs (Intel Xeon).", "relaxations with a learned potential, and not DFT (89 atoms): 26 s on one shared H100.", "rev-vdW-DF2 relaxation of a slab, 7 runs (84 to 89 atoms): 23 to 413 s each on 16 vCPUs (AMD EPYC, Intel Xeon).", "rev-vdW-DF2 single point on a slab, with a search for lower electronic states, 3 runs (84 to 89 atoms): 23 to 313 s each on 16 vCPUs (AMD EPYC).", "r²SCAN+rVV10 single point on a slab, with a search for lower electronic states, 2 runs (84 to 89 atoms): 89 to 120 s each on 16 vCPUs (AMD EPYC).", "optB88-vdW single point on a slab, with a search for lower electronic states, 2 runs (84 to 89 atoms): 34 to 65 s each on 16 vCPUs (AMD EPYC, Intel Xeon).", "RPBE single point on a slab, with a search for lower electronic states, 2 runs (84 to 89 atoms): 30 to 37 s each on 16 vCPUs (AMD EPYC).", "rev-vdW-DF2 force constants of an adsorbate by finite differences in the DFT code (89 atoms): 879 s on 16 vCPUs (Intel Xeon)."]}